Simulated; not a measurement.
{"formula": "Ca5Ge2As2", "space_group": "Cmce", "property": "relaxed structure and formation energy", "method": {"name": "r²SCAN+rVV10", "program": "dft", "known_error": "On compounds with a large volume per atom in our tests, it missed measured formation enthalpies by 0.06 eV per atom and volumes by 1.7% on average. Its competing phases and elements may have used any of our builds. Put on one zero, their energies agreed within 0.13 meV per atom in nine of ten, but about one magnetic run in fifty ended in another state."}, "notes": ["A learned potential took the relaxation's first steps, and DFT finished it. No distortion of lower symmetry was looked for, except any that an order of spins or orbitals brings, so the crystal may be unstable against one.", "The hull is built from a list of measured and predicted phases of these elements, in the same method. Most of those were relaxed by a learned potential and then loosely by DFT, which in a few left the potential's cell as it was.", "A label such as Ca1 counts that element's sites, in the structure's order.", "Our list of phases has no other structure of this formula, so none was compared.", "Its gap is called direct or indirect in the zone of the magnetic cell, which is twice as large as the crystal's primitive cell and folds its bands.", "r²SCAN+rVV10 can choose the wrong magnetic order, or give one to a crystal that really has none."], "caution": "Some of these results are doubtful; see the notes after them.", "structure": {"cell": {"a": 15.318, "b": 7.769, "c": 7.788}, "sites": [["Ca", "4a", 0, 0, 0], ["Ca", "16g", 0.1469, 0.1728, 0.3319], ["Ge", "8f", 0, 0.1094, 0.6103], ["As", "8d", 0.1962, 0, 0]], "relaxed_in": "r²SCAN+rVV10", "before_relaxation": {"source": "a calculated one from the Alexandria database", "space_group": "Cmce", "cell": {"a": 15.456, "b": 7.843, "c": 7.829}, "sites": [["Ca", "4a", 0, 0, 0], ["Ca", "16g", 0.1464, 0.1729, 0.332], ["Ge", "8f", 0, 0.111, 0.6118], ["As", "8d", 0.1967, 0, 0]]}}, "values": {"formation_energy_eV_per_atom": -1.054, "energy_above_hull_meV_per_atom": 57, "cohesive_energy_eV_per_atom": 3.87, "band_gap_eV": 0.19, "gap_is_direct": false, "least_direct_gap_eV": 0.23, "density_g_per_cm3": 3.55, "volume_Å3_per_atom": 25.74, "magnetic_order": "antiferromagnetic", "kind_of_order_is_decided_in_this_method": true, "net_moment_μB_per_formula_unit": 0.0, "dimensions_of_bonding": 3, "is_polar": false, "nearest_neighbours_Å": {"Ge–Ge": 2.42, "Ca–As": 2.96}, "neighbours": {"Ca1": "2 As at 3.01 Å and 4 Ge at 3.15 Å", "Ca2": "3 As (1 at 2.96, 1 at 3.01 and 1 at 3.05 Å) and 3 Ge (1 at 3.16, 1 at 3.17 and 1 at 3.30 Å)", "Ge": "1 Ge at 2.42 Å and 8 Ca at 3.15 to 3.30 Å", "As": "7 Ca (2 at 2.96, 3 at 3.01 and 2 at 3.05 Å)"}, "shortest_distances_of_other_pairs_Å": {"Ca–Ca": 3.41}, "lowest_mixture_of_other_formulas": [{"formula": "Ca3As2", "space_group": "Pnma", "share_of_atoms": 0.556, "formation_energy_eV_per_atom": -1.382, "structure_is_from": "our own calculations"}, {"formula": "CaGe", "space_group": "Cmcm", "share_of_atoms": 0.444, "formation_energy_eV_per_atom": -0.772, "structure_is_from": "the Materials Project"}], "energy_above_that_mixture_meV_per_atom": 57}, "notes_on_the_results": {"notes": ["Through its 2 As, Ca1 shares corners with 12 Ca (Ca–As–Ca 75 to 142°). Through its 3 As, Ca2 shares edges with 2 Ca, and corners with 14 Ca (Ca–As–Ca 75 to 151°). That count leaves out Ge.", "The formation energy is relative to fcc Ca, diamond Ge and grey As.", "In r²SCAN+rVV10, a gap as narrow as this crystal's is often half the real one, or less."]}, "run_times": {"relaxation_and_ground_state": ["The learned potential PET-MAD, first guess at the structure, which DFT may not use (18 atoms): 20 s on 4 vCPUs (AMD EPYC).", "r²SCAN+rVV10 single point (18 atoms, 3×3×3 k-mesh, spin-polarised): 47 s on 4 vCPUs (Intel Xeon).", "r²SCAN+rVV10 single point, 18 runs: from 9 s (18 atoms, 90 k-points, light settings) to 2.2 min (36 atoms, 150 k-points, spin-polarised) on 16 vCPUs, summing to 9.5 min.", "r²SCAN+rVV10 relaxation (18 atoms, 90 k-points, spin-polarised, 5 steps): 35 s on 16 vCPUs (AMD EPYC).", "r²SCAN+rVV10 single point with band energies, 3 runs (36 atoms, 150 k-points, spin-polarised): from 57 s (bands at 8 k-points) to 1.8 min (bands at 57 k-points) on 16 vCPUs (AMD EPYC), summing to 4.2 min.", "Together these used 3.9 vCPU-hours."]}}